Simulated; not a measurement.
{"formula": "Cs2PdI2Br4", "space_group": "I4/mmm", "property": "lattice thermal conductivity", "of": {"temperature_K": 600}, "method": {"name": "the phonons' Boltzmann equation with three-phonon, four-phonon and isotope scattering, and wave-like tunnelling between branches, on forces from r²SCAN+rVV10", "program": "The DFT code, phono3py 4.13 and FourPhonon 1.3, with our own scripts for the force constants", "known_error": "In our tests near 300 K, some in PBEsol, crystals that were too anharmonic for this method or had imaginary modes came out at 0.3 to 4 times the measured value."}, "notes": ["Wavevectors q are in the reciprocal axes of the conventional cell.", "The values leave out spin–orbit coupling.", "The remaining notes are on the crystal's structure and ground state.", "With spin–orbit coupling a gap in r²SCAN+rVV10 is usually too narrow, so it needn't be nearer the real one than the gap without."], "caution": "Some of these results are doubtful; see the notes after them.", "values": {"conductivity_W_per_m_K": null}, "structure": {"cell": {"a": 8.414, "c": 8.889}, "sites": [["Cs", "4d", 0, 0.5, 0.25], ["Pd", "2a", 0, 0, 0], ["I", "4e", 0, 0, 0.3382], ["Br", "8h", 0.2066, 0.2066, 0]], "relaxed_in": "r²SCAN+rVV10", "starting_structure": "a measured one from the Crystallography Open Database"}, "ground_state": {"method": "r²SCAN+rVV10", "program": "dft", "energy_above_hull_meV_per_atom": 0, "magnetic_order": "none"}, "notes_on_the_results": {"notes": ["The conductivity isn't settled, since in displacements as large as thermal motion's at 600 K the cubic forces are 33.4% of the harmonic ones, and we trust force constants of the lattice at rest only up to 30%. The fitted force constants give no imaginary phonon.", "Its phonons' widths are on average 19.3% of their frequencies, counting none as over 100%, where we trust this perturbation theory only up to 8%. Without four-phonon scattering, whose calculated rates are unsure once they are so high, the mean width would be 9.4%. The solution itself came to 0.28 W/(m K), as a mean over directions. That and the figures below may be far off, and count as no values. In our tests, crystals that were too anharmonic mostly came out at 0.4 to 0.9 times their measured conductivities, but CuI at 4 times. The force constants were fitted to the forces in 86 randomly displaced supercells, with Born charges found by perturbation theory with r²SCAN.", "By direction, the solution came to 0.27 W/(m K) in the plane of a and b, and 0.29 along c.", "The heat capacity is 1.18 MJ/(m³ K). In displacements as large as classical thermal motion's, the cubic forces are 33% of the harmonic ones. The strongest bonds set that figure, which says little of a loosely held atom. Over all the modes, most of which carry little heat, the phonons' widths are on average 19.3% of their frequencies, and would be 9.4% without four-phonon scattering. Four-phonon collisions make 29% of the scattering of those that carry the heat.", "Half of the heat is carried by phonons below 26 cm⁻¹, and nine tenths below 52, in a spectrum that reaches 258 and whose widest gap runs from 193 to 252. Half is carried by free paths of over 2.3 nm, in modes that hold 2.0% of the heat capacity. Half is carried by phonons that are faster than 1.5 km/s, and half by those that live longer than 1.6 ps. These medians follow whichever modes still carry the heat, so more scattering can raise them.", "By frequency, in steps of 10 cm⁻¹ from zero, the shares of the heat are 10, 27, 24, 18, 11, 5 and 3%, with 3% above 70. By branch, counted from the lowest at each wavevector, the first 6 carry 26, 27, 18, 5, 6 and 3%, and the other 21 together 16%.", "These are the 8 modes with the largest shares of the heat on this mesh of 1,134 wavevectors, each with its number of equivalent wavevectors, its frequency, speed and lifetime, and their joint share: branch 3 at q = (1/9, 0, 0), ×4, 10 cm⁻¹, 2.3 km/s, 14 ps, 3.9%; branch 2 at q = (1/9, 0, 0), ×4, 8 cm⁻¹, 1.9 km/s, 13 ps, 2.5%; branch 1 at q = (1/9, 0, 1/7), ×8, 9 cm⁻¹, 1.8 km/s, 6.2 ps, 2.1%; branch 3 at q = (1/9, 1/9, 0), ×4, 18 cm⁻¹, 2.8 km/s, 5.2 ps, 1.9%; branch 1 at q = (2/9, 1/9, 1/7), ×16, 13 cm⁻¹, 1.8 km/s, 3.8 ps, 1.9%; branch 2 at q = (2/9, 1/9, 0), ×8, 12 cm⁻¹, 2.0 km/s, 5.3 ps, 1.8%; branch 2 at q = (1/9, 0, 1/7), ×8, 10 cm⁻¹, 1.8 km/s, 4.8 ps, 1.6%; branch 3 at q = (1/9, 0, 1/7), ×8, 16 cm⁻¹, 2.6 km/s, 2.0 ps, 1.5%. The modes nearest Γ also stand for the longer waves that the mesh misses, so their shares, and those of the lowest frequencies, depend on the mesh. The four-phonon rates are sampled at random, so the lifetime and share of a mode that is scattered mostly that way can be far off.", "It would be 29% higher without four-phonon scattering, the same with one isotope of each element, and the same by relaxation times, which treat every collision as resisting the flow. Tunnelling between modes gives 48% of it, or 0.13 W/(m K), which is left out of the shares of the heat above. Our own correction for the longest sound waves, which phono3py's mesh samples poorly, gives 4% of the conductivity. In grains of 100 nm, whose walls scatter every phonon, it is 0.27 W/(m K), or 96% as much. That includes 0.13 W/(m K) of tunnelling, which was calculated again with the walls' scattering added to the modes' widths. Of the heat in those grains, tunnelling aside, half is carried below 26 cm⁻¹ and nine tenths below 52, and the lowest three branches carry 69%. With tunnelling, the conductivity within such a grain is 0.26 W/(m K) along a, 0.26 along b and 0.28 along c. Tunnelling isn't calculated again for the mean values without four-phonon scattering and with one isotope of each element, but is held at 0.13 W/(m K).", "By the fitted force constants, the lowest optical mode at Γ is 30 cm⁻¹, with 70% of its kinetic energy on Cs and 30% on Br; and the lowest mode of the waves that double the cell, at q = (1/2, 1/2, 0), is 20 cm⁻¹, moving the atoms mostly perpendicular to c, with 47% of its kinetic energy on I, 35% on Br and 14% on Pd. Under 40 cm⁻¹ the fit can be off by tens of cm⁻¹, and can hide a weak instability. A mode can be low because its atoms are heavy, so these shares needn't show which atom is held most loosely.", "At 600 K its phonons are strongly damped. Heat then also shifts their frequencies, which is left out, and can change the value by a third or more.", "A separate calculation of its harmonic spectrum, by frozen waves, found no imaginary mode at its own wavevectors.", "The remaining notes are on the crystal's structure and ground state.", "In our tests on compounds of Rh, Ir, Pd, Pt or Au with oxygen or a halogen, so narrow a gap in r²SCAN+rVV10 was typically 45 to 65% narrower than HSE06's, which may itself be too wide."]}, "run_times": {"this_property": ["Drawing of randomly displaced supercells: 1 s on 4 vCPUs (Intel Xeon).", "r²SCAN+rVV10 single point, 90 runs: from 9 s (27 atoms, 2×2×2 k-mesh) to 33 s (45 atoms, 12 k-points) on 16 vCPUs (AMD EPYC), summing to 28 min.", "r²SCAN DFPT permittivity and Born charges with their ground state (9 atoms, 72 k-points, 252-point k-mesh for the density and further k-points of its own for the field's response): 81 s on 16 vCPUs (AMD EPYC).", "phono3py and FourPhonon, phonon Boltzmann transport with three-phonon scattering and randomly sampled four-phonon processes, after a fit of force constants to given forces (9 atoms, 1,134 three-phonon q-points): 4.9 min on 16 vCPUs (AMD EPYC).", "Together these used 9.1 vCPU-hours."]}}